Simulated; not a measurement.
{"formula": "Mn5Si3O12", "space_group": "I4_1/acd", "property": "the elastic constants, and the bulk, shear and Young's moduli", "method": {"name": "small strains, starting from the crystal as relaxed in SCAN", "program": "VASP 6.6.1", "run_in": "SCAN", "as_run": ["VASP strained the relaxed crystal, in SCAN."], "in_general": "The cell is strained slightly along each independent direction, its atoms are relaxed, and the elastic constants are read from the stresses, in the ground state's own method and magnetic order. The moduli are Hill's means for a dense polycrystal at 0 K. They say how a perfect crystal gives at first, and nothing of when it yields or breaks. Our DFT code, VASP or ABINIT gives the forces and stresses, and our own scripts fit the constants to them. Outside our DFT code they also relax the atoms, and they correct VASP's stress for its cutoff."}, "notes": ["VASP strained the relaxed crystal, in SCAN."], "structure": {"origin_choice": 2, "cell": {"a": 11.568, "c": 12.257}, "sites": [["Mn", "8b", 0, 0.25, 0.125], ["Mn", "16c", 0, 0, 0], ["Mn", "16e", 0.122, 0, 0.25], ["Si", "8a", 0, 0.25, 0.375], ["Si", "16e", 0.376, 0, 0.25], ["O", "32g", 0.0349, 0.0582, 0.6628], ["O", "32g", 0.0499, 0.1527, 0.9599], ["O", "32g", 0.1552, 0.0328, 0.4512]], "relaxed_in": "SCAN", "starting_structure": "a measured one from the Crystallography Open Database"}, "values": {"bulk_modulus_in_GPa": null, "shear_modulus_in_GPa": null, "Young's_modulus_in_GPa": null}, "notes_on_the_results": {"notes": ["Stiffness: no result. A strained cell's calculation didn't finish."]}, "run_times": {"this_calculation": ["The learned potential PET-OMat, finite-difference Hessian to precondition DFT's relaxation (80 atoms): 36 s on 4 vCPUs (AMD EPYC).", "VASP, SCAN relaxation in a fixed cell for the elastic constants, unfinished (80 atoms, 3×3×3 k-mesh, spin-polarised): 10 h on 32 vCPUs (AMD EPYC).", "Together these used 320 vCPU-hours."]}}